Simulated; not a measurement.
{"formula": "NbW4Si10", "space_group": "I4/mmm", "property": "relaxed structure and formation energy", "method": {"name": "r²SCAN", "program": "our DFT code", "known_error": "On alloys and other crystals with few anions or none in our tests, it missed measured formation enthalpies by 0.05 eV per atom and volumes by 1.5% on average. Its competing phases and elements may have used any of our builds. Put on one zero, their energies agreed within 0.13 meV per atom in nine of ten, but about one magnetic run in fifty ended in another state."}, "notes": ["A learned potential took the relaxation's first steps, and DFT finished it. No distortion of lower symmetry was looked for, except any that an order of spins or orbitals brings, so the crystal may be unstable against one.", "The values with spin–orbit coupling rest on a further run, with no atom moved. All the others leave it out. In our tests on six compounds, our DFT code and VASP differed by 0.01 eV per atom on average in the coupling's effect on the formation energy.", "The hull is built from a list of measured and predicted phases of these elements, in the same method. Most of those were relaxed by a learned potential and then loosely by DFT, which in a few left the potential's cell as it was.", "In our tests the cohesive energies of 22 transition metals missed by 0.4 eV per atom on average, and a compound carries its elements' errors in proportion.", "The states at the Fermi level are averaged over about 0.1 eV.", "A label such as W1 counts that element's sites, in the structure's order.", "The formation energy is relative to bcc Nb, bcc W and diamond Si.", "Our list of phases has no other structure of this formula, so none was compared."], "structure": {"cell": {"a": 3.219, "c": 39.461}, "sites": [["Nb", "2a", 0, 0, 0], ["W", "4e", 0, 0, 0.2006], ["W", "4e", 0, 0, 0.3982], ["Si", "4e", 0, 0, 0.0683], ["Si", "4e", 0, 0, 0.1341], ["Si", "4e", 0, 0, 0.2668], ["Si", "4e", 0, 0, 0.3322], ["Si", "4e", 0, 0, 0.4652]], "relaxed_in": "r²SCAN", "before_relaxation": {"source": "a calculated one, made by putting other elements into a structure from the Materials Project or the Crystallography Open Database and relaxing it with the learned potential PET-OMat", "space_group": "I4/mmm", "cell": {"a": 3.24, "c": 39.744}, "sites": [["Nb", "2a", 0, 0, 0], ["W", "4e", 0, 0, 0.2006], ["W", "4e", 0, 0, 0.3982], ["Si", "4e", 0, 0, 0.0681], ["Si", "4e", 0, 0, 0.134], ["Si", "4e", 0, 0, 0.2668], ["Si", "4e", 0, 0, 0.3322], ["Si", "4e", 0, 0, 0.4651]]}}, "values": {"formation_energy_eV_per_atom": -0.337, "energy_above_hull_meV_per_atom": 20, "cohesive_energy_eV_per_atom": 6.0, "band_gap_eV": 0.0, "states_at_fermi_level_per_eV_per_atom": 0.15, "unenhanced_sommerfeld_coefficient_mJ_per_K2_per_mol_of_atoms": 0.36, "density_g_per_cm3": 9.01, "volume_Å3_per_atom": 13.63, "magnetic_order": "none", "formation_energy_with_spin_orbit_eV_per_atom": -0.318, "band_gap_with_spin_orbit_eV": 0.0, "states_at_fermi_level_with_spin_orbit_per_eV_per_atom": 0.15, "dimensions_of_bonding": 3, "is_polar": false, "nearest_neighbours_Å": {"Si–Si": 2.58, "W–Si": 2.6, "Nb–Si": 2.66}, "neighbours": {"Nb": "10 Si (8 at 2.66 and 2 at 2.70 Å) and 4 Nb at 3.22 Å", "W1 and W2": "10 Si at 2.60 to 2.64 Å and 4 W at 3.22 Å", "Si1": "5 Si (1 at 2.60 and 4 at 2.63 Å), 4 W at 2.63 Å and 1 Nb at 2.70 Å", "Si2, Si3 and Si4": "5 Si at 2.58 to 2.63 Å and 5 W at 2.60 to 2.62 Å", "Si5": "5 Si (4 at 2.63 and 1 at 2.75 Å), 1 W at 2.64 Å and 4 Nb at 2.66 Å"}, "lowest_mixture_of_other_formulas": [{"formula": "WSi2", "space_group": "I4/mmm", "share_of_atoms": 0.8, "formation_energy_eV_per_atom": -0.312, "structure_is_from": "the Materials Project"}, {"formula": "NbSi2", "space_group": "P6_422", "share_of_atoms": 0.2, "formation_energy_eV_per_atom": -0.535, "structure_is_from": "the Materials Project"}], "energy_above_that_mixture_meV_per_atom": 20}, "notes_on_the_results": {"notes": ["No lower state came from starting with parallel or opposed spins."]}, "run_times": {"relaxation_and_ground_state": ["The learned potential PET-MAD, first guess at the structure, which DFT may not use (15 atoms): 15 s on 4 vCPUs (Intel Xeon).", "Our DFT code, r²SCAN single point, 11 runs: from 6 s (15 atoms, 49 k-points, spin-polarised) to 3.5 min (30 atoms, 196 k-points, spin-polarised, light settings) on 4 vCPUs, summing to 11 min.", "Our DFT code, r²SCAN relaxation (15 atoms, 225 k-points, 5 steps): 12 s on 4 vCPUs (AMD EPYC 9R45).", "Our DFT code, r²SCAN single point with band energies (15 atoms, 225 k-points, bands at 126 k-points): 18 s on 4 vCPUs (AMD EPYC 9R45).", "Our DFT code, r²SCAN single point with density of states (15 atoms, 81 k-points, 648-point k-mesh for the density of states): 10 s on 4 vCPUs (AMD EPYC 9R45).", "Our DFT code, r²SCAN+SOC single point with density of states (15 atoms, 81 k-points, 648-point k-mesh for the density of states): 3 s on one H100 GPU.", "Together these used 48 vCPU-minutes and 3 s of an H100."]}}